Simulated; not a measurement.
{"formula": "CsCrBr3", "space_group": "C2/c", "property": "Bader charges", "method": {"name": "r²SCAN+U+rVV10 (U = 1 eV on Cr), with Bader's analysis of the density", "program": "our DFT code", "known_error": "In our tests on over 100 crystals, our DFT code's and VASP's mean charges of an element differed by 0.01 e in the median, and by about 0.3 e at most, in perchlorates, where our DFT code's match a calculation with all the electrons."}, "notes": ["A Bader charge is not an oxidation state: in a salt it's usually smaller, and in an alloy it also counts how the atoms share the space.", "Our own script averages the atoms' charges, and gives any maximum of the density on a bond between two like atoms of a non-metal or metalloid to those atoms.", "The remaining notes are on the crystal's structure and ground state.", "In our tests on five chlorides and bromides, the gap in r²SCAN with a U was up to 1.5 eV too narrow.", "r²SCAN+U+rVV10 can choose the wrong magnetic order, or give one to a crystal that really has none.", "With a U, an order of the d orbitals can distort a crystal far more than it really does."], "structure": {"cell": {"a": 7.595, "b": 12.89, "c": 6.448, "beta": 92.05}, "sites": [["Cs", "4e", 0, 0.3364, 0.25], ["Cr", "4a", 0, 0, 0], ["Br", "4e", 0, 0.8428, 0.25], ["Br", "8f", 0.2474, 0.0852, 0.2187]], "relaxed_in": "r²SCAN+U+rVV10 (U = 1 eV on Cr)", "starting_structure": "a measured one from the Crystallography Open Database"}, "values": {"mean_charges_e": {"Cs": 0.86, "Cr": 1.26, "Br": -0.71}, "mean_basin_volumes_Å3": {"Cs": 38.0, "Cr": 12.2, "Br": 35.8}}, "ground_state": {"method": "r²SCAN+U+rVV10", "program": "our DFT code", "energy_above_hull_meV_per_atom": 0, "magnetic_order": "antiferromagnetic"}, "notes_on_the_results": {"notes": ["The remaining notes are on the crystal's structure and ground state.", "The crystal's relaxation began in space group P6_3mc with 10 atoms in the primitive cell, and didn't keep that symmetry."]}, "run_times": {"this_property": ["Our DFT code, r²SCAN+U+rVV10 single point with Bader charges (10 atoms, 120 k-points, spin-polarised): 42 s on 16 vCPUs (AMD EPYC)."]}}